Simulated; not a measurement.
{"formula": "WIr2Al8", "space_group": "Immm", "property": "relaxed structure and formation energy", "method": {"name": "r²SCAN", "program": "our DFT code", "known_error": "On alloys and other crystals with few anions or none in our tests, it missed measured formation enthalpies by 0.05 eV per atom and volumes by 1.5% on average. Its competing phases and elements may have used any of our builds. Put on one zero, their energies agreed within 0.13 meV per atom in nine of ten, but about one magnetic run in fifty ended in another state."}, "notes": ["A learned potential took the relaxation's first steps, and DFT finished it. No distortion of lower symmetry was looked for, except any that an order of spins or orbitals brings, so the crystal may be unstable against one.", "The values with spin–orbit coupling rest on a further run, with no atom moved and the spins started along c. All the others leave it out. In our tests on six compounds, our DFT code and VASP differed by 0.01 eV per atom on average in the coupling's effect on the formation energy.", "The hull is built from a list of measured and predicted phases of these elements, in the same method. Most of those were relaxed by a learned potential and then loosely by DFT, which in a few left the potential's cell as it was.", "In our tests the cohesive energies of 22 transition metals missed by 0.4 eV per atom on average, and a compound carries its elements' errors in proportion.", "The states at the Fermi level are averaged over about 0.1 eV.", "A label such as Al1 counts that element's sites, in the structure's order.", "The formation energy is relative to bcc W, fcc Ir and fcc Al.", "Our list of phases has no other structure of this formula, so none was compared.", "The magnetic orders were compared without spin–orbit coupling, which is strong on W, and can change which is lowest.", "r²SCAN can give a metal moments that are too large, or that the real one lacks, and can choose the wrong order."], "caution": "Some of these results are doubtful; see the notes after them.", "structure": {"cell": {"a": 4.047, "b": 7.413, "c": 11.056}, "sites": [["W", "2a", 0, 0, 0], ["Ir", "4i", 0, 0, 0.2999], ["Al", "4h", 0, 0.1896, 0.5], ["Al", "4j", 0.5, 0, 0.1507], ["Al", "8l", 0, 0.2802, 0.1595]], "relaxed_in": "r²SCAN", "before_relaxation": {"source": "a calculated one from the Alexandria database", "space_group": "Immm", "cell": {"a": 4.082, "b": 7.454, "c": 11.101}, "sites": [["W", "2a", 0, 0, 0], ["Ir", "4i", 0, 0, 0.2996], ["Al", "4h", 0, 0.1894, 0.5], ["Al", "4j", 0.5, 0, 0.149], ["Al", "8l", 0, 0.2812, 0.1589]]}}, "values": {"formation_energy_eV_per_atom": -0.576, "energy_above_hull_meV_per_atom": 17, "cohesive_energy_eV_per_atom": 5.21, "band_gap_eV": 0.0, "states_at_fermi_level_per_eV_per_atom": 0.15, "unenhanced_sommerfeld_coefficient_mJ_per_K2_per_mol_of_atoms": 0.34, "density_g_per_cm3": 7.85, "volume_Å3_per_atom": 15.08, "magnetic_order": "antiferromagnetic", "kind_of_order_is_decided_in_this_method": false, "net_moment_μB_per_formula_unit": 0.0, "formation_energy_with_spin_orbit_eV_per_atom": -0.562, "band_gap_with_spin_orbit_eV": 0.0, "states_at_fermi_level_with_spin_orbit_per_eV_per_atom": 0.15, "dimensions_of_bonding": 3, "is_polar": false, "nearest_neighbours_Å": {"Ir–Al": 2.59, "W–Al": 2.62}, "neighbours": {"W": "12 Al (4 at 2.62, 4 at 2.72 and 4 at 3.06 Å) and 2 Ir at 3.32 Å", "Ir": "10 Al at 2.59 to 2.64 Å and 1 W at 3.32 Å", "Al1": "2 Ir at 2.62 Å, 7 Al (4 at 2.69, 1 at 2.81 and 2 at 2.84 Å) and 2 W at 3.06 Å", "Al2": "2 Ir at 2.61 Å, 2 W at 2.62 Å and 8 Al (2 at 2.66, 2 at 2.84 and 4 at 2.90 Å)", "Al3": "3 Ir (1 at 2.59 and 2 at 2.64 Å), 8 Al (7 at 2.66 to 2.90 and 1 at 3.26 Å) and 1 W at 2.72 Å"}, "lowest_mixture_of_other_formulas": [{"formula": "Ir8Al21", "space_group": "I4_1/a", "share_of_atoms": 0.586, "formation_energy_eV_per_atom": -0.795, "structure_is_by_analogy": true}, {"formula": "W3Al8", "space_group": "C2/m", "share_of_atoms": 0.333, "formation_energy_eV_per_atom": -0.2, "structure_is_by_analogy": true}, {"formula": "IrAl3", "space_group": "P6_3/mmc", "share_of_atoms": 0.081, "formation_energy_eV_per_atom": -0.742, "structure_is_from": "the Materials Project"}], "energy_above_that_mixture_meV_per_atom": 17}, "notes_on_the_results": {"notes": ["The magnetic order is undecided, since the lowest states are too close to rank with confidence."]}, "run_times": {"relaxation_and_ground_state": ["The learned potential PET-MAD, first guess at the structure, which DFT may not use (11 atoms): 12 s on 4 vCPUs (Intel Xeon).", "Our DFT code, r²SCAN single point, 2 runs (11 atoms): 9 s (288 k-points, light settings) and 11 s (72 k-points, spin-polarised) on 4 vCPUs.", "Our DFT code, r²SCAN single point, 8 runs (spin-polarised): from 7 s (11 atoms, 288 k-points, light settings) to 19 s (22 atoms, 288 k-points) on 16 vCPUs (AMD EPYC), summing to 84 s.", "Our DFT code, r²SCAN relaxation (11 atoms, 288 k-points, spin-polarised, 7 steps): 17 s on 16 vCPUs (AMD EPYC).", "Our DFT code, r²SCAN single point, 2 runs (22 atoms, spin-polarised, light settings): 23 s (144 k-points) and 29 s (150 k-points) on 16 vCPUs (AMD EPYC).", "Our DFT code, r²SCAN single point with band energies (22 atoms, 288 k-points, bands at 232 k-points, spin-polarised): 40 s on 16 vCPUs (AMD EPYC).", "Our DFT code, r²SCAN single point with density of states (22 atoms, 100 k-points, 800-point k-mesh for the density of states, spin-polarised): 26 s on 16 vCPUs (AMD EPYC).", "Our DFT code, r²SCAN+SOC single point with density of states (22 atoms, 100 k-points, 800-point k-mesh for the density of states): 2.1 min on 16 vCPUs (AMD EPYC).", "Together these used 95 vCPU-minutes."]}}